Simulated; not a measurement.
{"property": "core-level binding energies and their shifts (XPS)", "surface": "amorphous SiO₂ with 4.1 OH per nm²", "species": "What this step leaves on the surface.", "step": "Later ligand exchange, on amorphous SiO₂ with 4.1 OH per nm²: first VOCl₃ binds at O–H and loses Cl as HCl; and in this step the grafted group loses Cl as HCl to another O–H", "equation": "O–H* + O–VOCl₂* → (O)₂VOCl* + HCl", "notation": "A star marks what is bound to the surface. The atoms before a grafted atom count the surface's hydrogens that its ligands have taken, and it may be bonded to more.", "molecules": ["VOCl₃, trichlorooxovanadium", "HCl, hydrogen chloride"], "structure_from": "r²SCAN+rVV10 in our DFT code relaxed it, after a search with a learned potential. In that functional the step's energy is +0.64 eV, where a negative one is downhill. That doesn't show that the step occurs, and the product may have lower forms.", "series": ["Core levels after a step on amorphous SiO₂ with 4.1 OH per nm²: first MOCl₃ binds at O–H and loses Cl as HCl; and in this step the grafted group loses Cl as HCl to another O–H, changing the central atom M", "Core levels after a step on amorphous SiO₂ with 4.1 OH per nm²: first VOL₃ binds at O–H and loses L as HL; and in this step the grafted group loses L as HL to another O–H, changing the ligand L", "Core levels after a step on amorphous SiO₂ with 4.1 OH per nm²: first a precursor of V binds at O–H and loses Cl as HCl; and in this step the grafted group loses Cl as HCl to another O–H, changing the rest of the precursor"], "slab": "The slab was cut from a glass that the learned potential PET-MAD-S 1.6 quenched from the melt, and that r²SCAN+rVV10 relaxed to zero stress. Its lower part is held, and the cut bonds there are capped with H or OH. That potential chose which silanols to condense, and annealed the top, and r²SCAN+rVV10 then chose among several forms. Here its cell has 61 O, 29 Si, 10 H, V and Cl in all, on 1.45 nm², which makes 0.69 of the added species per nm². This is one patch of 1.5 nm² of one glass, whose sites differ from each other and from other patches'. It has strained small rings, and hollows about 5 Å deep. The clean face is metastable, as a rearranged form of a slab of 101 atoms lies about 1.6 eV lower in r²SCAN+rVV10.", "definition": "A binding energy is the energy that takes one electron out of that atom's core shell, with the other electrons relaxed and the nuclei held, as in the main line of an X-ray photoelectron spectrum (XPS). It counts from the clean face's vacuum level, with the substrate's own lines held where they are on the clean face, as spectra are aligned in practice. A measured spectrum counts from the sample's Fermi level, and so lies several eV lower, so it's the distances between the lines here, the substrate's included, that compare with one. A shift is this line less the other, so that a positive one is a higher binding energy. Its initial-state part is the change in the depth of the shell's Kohn–Sham level without a hole, and its final-state part is the rest, which is negative where the hole is better screened. Satellites, multiplets and vibrations are left out.", "method": "Plane-wave PAW DFT in VASP 6.6.1, in r²SCAN, HSE06 and PBEsol, all on that one structure, with a cutoff of 450 eV, real-space projectors, Gaussian smearing of 0.05 eV, the Γ point, and the Coulomb kernel cut off across the vacuum. The PAW files are O, Si_GW, H, V_sv and Cl_GW. Each energy is the difference of two self-consistent total energies, with and without the hole (ΔSCF). The hole is spherical and has no spin, and the rest of the core is frozen. The runs have no spin. The electron leaves the slab. Our own classical correction turns the thin slab, with a hole in every cell, into a thick solid with one hole. It treats the hole as a charge in a layered dielectric (after Komsa and Pasquarello, Phys. Rev. Lett. 110, 095505, 2013), whose permittivity is the slab's own answer to a field in r²SCAN. With a hole the bands' fillings are held, with few or no empty bands, so VASP's warnings of too few bands and of their order are expected. The energy is minimised until a step gains under 3 meV, or for at most 16 steps (twice, if those still gain over 30), in PBEsol from the ground state's orbitals, and then in each other functional from the last one's. That aims at the state which grows out of the ground state, though where the hole pulls an empty level down, electrons can drift into it. Charges are Bader's, from critic2, and count the hole's own. They're only a rough guide to a shift, since a hole makes its atom's basin swell, and the border between two atoms of one element moves easily. So a species' gain of Bader electrons overstates what the hole draws from the slab, most of all where its atom is bonded to the surface. A bond here is a distance within about 0.4 Å of the sum of two covalent radii.", "scale": "The calculation gives only differences, so each functional is made to match one measured line of each element, which no shift depends on: V 2p3/2 at 512.1 eV from the Fermi level in vanadium (as given by the X-Ray Data Booklet), with HSE06 made to match r²SCAN on VOCl3 gas instead; Cl 2p3/2 at 207.39 eV in HCl gas (as given by Beach, 1985); O 1s at 539.9 eV in H2O gas (as given by Ozaki et al., 2016); Si 2p3/2 at 107.1 eV in SiH4 gas (our estimate from the 107.3 eV that Ozaki et al., 2016 give for Si 2p, which we take for the doublet's centre). ", "known_errors": "Our lab check was on OH, water and small molecules on oxides, half of them on TiO₂. r²SCAN missed 14 measured shifts between two lines of one element in one sample by 0.30 eV on average, or 11% of their mean size (HSE06 by 0.31 eV and PBEsol by 0.29 eV), and by 1.1 at most, and had the right sign in 14 of the 14 of 0.2 eV or more. It missed 4 distances between lines of unlike elements by 0.34 eV on average, or 0.16% (HSE06 by 0.26 eV and PBEsol by 0.53 eV), and by 0.5 at most. That met our own marks. It had no case like this one, with such a species on this sort of substrate, so these values' errors may be larger. A transition metal's own line in a compound is less sure: r²SCAN missed 6 measured shifts of Ti, Cr, Fe and Co between gases by 0.45 eV on average, or 18% (HSE06 by 0.30 eV). The scale of V is set in a metallic crystal, and carries over to other materials less well. On such scales r²SCAN's binding energies of gases were off from measurements by -0.1 to +0.1 eV for Sn, -1.2 to -0.3 eV for Ti, -1.1 to -0.3 eV for Cr, +0.3 to +0.4 eV for Fe and +0.2 to +0.9 eV for Co (at most 0.3%), and no other element was tested. A distance between such a line and another element's has that error too, and shifts between like compounds should be surer. On the molecules by which we chose the PAW files, r²SCAN's shifts differed on average from those of all-electron PySCF, whose whole core relaxes, by 0.21 eV for V (5%; 2 molecules; 0.01 eV in the final-state part alone), 0.09 eV for Cl (3%; 7 molecules; 0.03 eV in the final-state part alone), 0.03 eV for O (2%; 8 molecules; 0.05 eV in the final-state part alone) and 0.18 eV for Si (7%; 6 molecules; 0.11 eV in the final-state part alone). In tests on a few insulators and semiconductors, a line moved by 0.03 eV on average and 0.16 at most with the holes twice as far apart, at the same coverage (21 holes, in PBEsol); by 0.03 eV on average and 0.10 at most with a thicker slab (9 holes, in PBEsol); by 0.01 eV on average and 0.08 at most with a finer k-mesh (15 holes, in PBEsol); by 0.03 eV on average and 0.13 at most with a cutoff of 600 eV and exact projectors (9 holes, in r²SCAN). Between our thin slabs of one compound, the distance of the substrate's own lines from each other varies by up to about 0.4 eV (0.7 in SrTiO₃). No shift of a surface species from a free molecule was checked against measurements, and such a one also has the error of the face's vacuum level. The lines are for this coverage, and include the field of the species in the other cells. In three PBEsol tests outside metals, a quarter of the coverage moved a line by 0.14 to 0.37 eV, or 14 to 27% of the species' change to the vacuum level. A line also depends on its structure: bonds 0.02 Å shorter moved one molecule's Hf 4f by 0.22 eV.", "substrate": {"about": "Its own lines are of a hole on one atom near the clean slab's middle, which is only 5 Å under its outermost atoms, moved by their initial-state shifts to the mean of that element's atoms there.", "binding_energy_eV": {"Si 2p3/2": {"r²SCAN": 108.86, "HSE06": 108.91, "PBEsol": 108.59}, "O 1s": {"r²SCAN": 538.2, "HSE06": 538.17, "PBEsol": 538.16}}, "standard_deviation_of_those_atoms'_levels_in_r²SCAN_eV": {"Si": 0.18, "O": 0.16}, "electronic_permittivity_in_the_slab's_middle_in_r²SCAN": 2.3, "change_of_the_vacuum_level_from_the_clean_face's_in_r²SCAN_eV": 0.23}, "lines": [{"line": "V 2p3/2", "atom": "V1", "which_is": "V in ClOV, bonded to O and Cl, and to 2 O of the surface", "atoms_like_it_with_itself": 1, "bond_lengths_ang": {"O": [1.57], "Cl": [2.14], "surface O": [1.75, 1.78]}, "height_over_the_clean_face's_outermost_heavy_atom_ang": 0.5, "rerun": "So r²SCAN and HSE06 were run again from r²SCAN's own ground state, which stops sooner, with less of that transfer, and those are the values here. Where a transfer is real, the first value may be the better one. PBEsol's correction for the images takes the new dipole too. At first r²SCAN gave 523.86 eV.", "doubt": "Its energy was slow to settle, probably as electrons drifted into a level that the hole pulls down. So every functional's value may include some or all of that transfer, and a measured line may be split, or lie higher. ", "binding_energy_eV": {"r²SCAN": 523.94, "HSE06": 524.15, "PBEsol": 523.35}, "shifts": [{"from": "free VOCl3's V bonded to O and 3 Cl", "eV": {"r²SCAN": -0.49, "HSE06": -0.28, "PBEsol": -0.57}, "initial-state_part_in_r²SCAN_eV": 0.26, "final-state_part_in_r²SCAN_eV": -0.75}], "in_r²SCAN": {"bader_charge_without_and_with_the_hole_e": [2.15, 1.85], "species'_gain_of_bader_electrons_with_the_hole": 0.69, "correction_for_the_hole's_images_already_included_eV": 2.38}}, {"line": "Cl 2p3/2", "atom": "Cl2", "which_is": "Cl in ClOV, bonded to V", "atoms_like_it_with_itself": 1, "bond_lengths_ang": {"V": [2.14]}, "height_over_the_clean_face's_outermost_heavy_atom_ang": 2.4, "binding_energy_eV": {"r²SCAN": 205.53, "HSE06": 205.61, "PBEsol": 205.48}, "shifts": [{"from": "free VOCl3's Cl bonded to V", "eV": {"r²SCAN": -0.71, "HSE06": -0.65, "PBEsol": -0.76}, "initial-state_part_in_r²SCAN_eV": -0.11, "final-state_part_in_r²SCAN_eV": -0.6}], "in_r²SCAN": {"bader_charge_without_and_with_the_hole_e": [-0.45, 0.16], "species'_gain_of_bader_electrons_with_the_hole": 0.31, "correction_for_the_hole's_images_already_included_eV": 2.51}}, {"line": "O 1s", "atom": "O3", "which_is": "O in ClOV, bonded to V", "atoms_like_it_with_itself": 1, "bond_lengths_ang": {"V": [1.57]}, "hydrogen_bonds": ["accepted from O, 2.01 Å from the H"], "height_over_the_clean_face's_outermost_heavy_atom_ang": 0.6, "binding_energy_eV": {"r²SCAN": 537.56, "HSE06": 537.72, "PBEsol": 537.58}, "shifts": [{"from": "the substrate's own line", "eV": {"r²SCAN": -0.64, "HSE06": -0.45, "PBEsol": -0.58}, "initial-state_part_in_r²SCAN_eV": 0.75, "final-state_part_in_r²SCAN_eV": -1.39}, {"from": "free VOCl3's O bonded to V", "eV": {"r²SCAN": -0.9, "HSE06": -0.87, "PBEsol": -0.94}, "initial-state_part_in_r²SCAN_eV": -0.21, "final-state_part_in_r²SCAN_eV": -0.69}], "in_r²SCAN": {"bader_charge_without_and_with_the_hole_e": [-0.74, -0.48], "species'_gain_of_bader_electrons_with_the_hole": 0.42, "correction_for_the_hole's_images_already_included_eV": 2.41}}, {"line": "O 1s", "atom": "O4", "which_is": "surface O bonded to Si, and to V of the species", "atoms_like_it_with_itself": 2, "bond_lengths_ang": {"Si": [1.65], "species V": [1.78]}, "hydrogen_bonds": ["accepted from O, 1.87 Å from the H"], "height_over_the_clean_face's_outermost_heavy_atom_ang": -0.6, "binding_energy_eV": {"r²SCAN": 538.09, "HSE06": 538.11, "PBEsol": 538.1}, "shifts": [{"from": "the substrate's own line", "eV": {"r²SCAN": -0.12, "HSE06": -0.06, "PBEsol": -0.06}, "initial-state_part_in_r²SCAN_eV": 0.71, "final-state_part_in_r²SCAN_eV": -0.83}], "in_r²SCAN": {"bader_charge_without_and_with_the_hole_e": [-1.31, -0.8], "correction_for_the_hole's_images_already_included_eV": 2.35}}], "agreement_of_the_functionals": {"shifts_whose_sign_they_agree_on": 4, "shifts_whose_sign_they_disagree_on": 0, "other_shifts_within_0.1_eV_of_zero_in_one_or_more": 1, "their_mean_span": "0.14 eV, or 25% of the shifts' mean size"}, "clean_face's_top_atoms'_binding_energies_in_r²SCAN_eV": ["O bonded to H and Si, 0.0 Å deep: 537.80", "O bonded to H and Si, 0.4 Å deep: 538.92", "O bonded to 2 Si, 2.8 Å deep: 538.15"], "structure": {"about": "In Å, with z along the outward normal. The atoms with lines are numbered, and the rest of the species and the slab's nearest atoms follow.", "cell_ang": [[12.048, 0.0, 0.0], [-0.184, 12.041, 0.0], [0.0, 0.0, 23.0]], "atoms": ["V1 0.00 0.00 0.00", "Cl2 -0.23 0.91 1.92", "O3 0.20 -1.56 0.14", "O4 -1.38 0.38 -1.05", "Si -1.59 1.76 -1.95", "O 1.37 0.66 -0.85", "H -2.57 -1.00 -0.64", "H 1.21 -3.25 -0.25", "O -0.15 2.52 -1.94", "O -2.73 2.64 -1.25", "O -1.90 1.33 -3.49", "O -2.72 -1.94 -0.51", "O 1.38 -3.98 -0.86", "Si 1.35 1.96 -1.86", "O -1.11 -3.72 -1.81", "Si 0.44 -4.03 -2.17", "O -2.73 -1.94 -3.15", "Si -2.50 -2.86 -1.81", "H -2.81 3.59 -1.43"]}, "run_times": ["the ground state of a slab in VASP, in PBEsol and then r²SCAN and then HSE06, with its answer to a field (102 atoms): 985 s on 16 vCPUs (AMD EPYC).", "a core hole of a slab in VASP, in PBEsol and then r²SCAN and then HSE06, 4 runs (102 atoms): 598 to 912 s each on 16 vCPUs (AMD EPYC, Intel Xeon).", "a core hole of a slab in VASP, in r²SCAN and then HSE06 (102 atoms): 794 s on 16 vCPUs (AMD EPYC)."]}